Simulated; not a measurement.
{"formula": "Y3ONS2", "space_group": "C2/m", "property": "Seebeck coefficient against doping and temperature", "of": {"carriers": "electrons"}, "method": {"name": "Boltzmann equation at a constant relaxation time, on HSE06's bands with spin–orbit coupling, as our own script fitted them to its levels and r²SCAN's", "program": "The DFT code and BoltzTraP2 26.3.1", "known_error": "In our only tests with gaps over 1 eV in r²SCAN, on three oxides and TiCoSb, whose gaps reach 2.2 eV, it fell short of all 14 measured coefficients, typically by a third. Our checks add no k-points between the lines that a note describes, so a value can occasionally be off by several times what they show, above all where many bands cross near an edge, as in a supercell."}, "notes": ["Each mass is that of one parabolic band with as many electrons and the same conductivity or Seebeck coefficient.", "While one sign of carrier conducts, the coefficient depends on how the relaxation time changes with energy, and not on its length. The second set of values has scattering in proportion to the density of states, which in doped crystals missed measurements by more, nearly always falling short, and sometimes had the wrong sign.", "The highest power factor is sought among the dopings of 10¹⁷ to 10²¹ per cm³ that give the coefficient the carriers' own sign, and leave the Fermi level within 0.5 eV of the gap.", "Doping only moves the Fermi level in the static crystal's bands, which is crude at 10²¹ per cm³. Phonon drag and polarons are left out, and whether the crystal can be so doped or so heated isn't calculated.", "The remaining notes are on the crystal's structure and ground state.", "The gap in r²SCAN is typically 20 to 30% too narrow, by our tests."], "caution": "Some of these results are doubtful; see the notes after them.", "structure": {"cell": {"a": 15.134, "b": 3.825, "c": 9.522, "beta": 99.54}, "sites": [["Y", "4i", 0.0524, 0, 0.2625], ["Y", "4i", 0.1967, 0, 0.672], ["Y", "4i", 0.3895, 0, 0.0555], ["O", "4i", 0.4599, 0, 0.8613], ["N", "4i", 0.0951, 0, 0.8055], ["S", "4i", 0.2152, 0, 0.1519], ["S", "4i", 0.3648, 0, 0.5302]], "relaxed_in": "r²SCAN", "starting_structure": "a calculated one, made by putting other elements into a structure from the Materials Project or the Crystallography Open Database and relaxing it with the learned potential PET-OMat"}, "values": {"net_doping_per_cm3": [1e+18, 1e+19, 1e+20, 1e+21], "seebeck_coefficient_microvolt_per_K": {"300 K": [-559, -362, -177, -30], "600 K": [-639, -440, -245, -77], "900 K": [-686, -488, -291, -118]}, "seebeck_coefficient_with_scattering_by_density_of_states_microvolt_per_K": {"300 K": [-506, -310, -136, -29], "600 K": [-603, -405, -215, -40], "900 K": [-648, -450, -254, -68]}, "seebeck_coefficient_by_axis_microvolt_per_K": {"best conducting": {"300 K": [-563, -366, -181, -31], "600 K": [-642, -444, -248, -67], "900 K": [-682, -484, -286, -102]}, "second": {"300 K": [-555, -358, -170, -7], "600 K": [-622, -424, -227, -86], "900 K": [-678, -480, -284, -139]}, "third": {"300 K": [-503, -305, -113, null], "600 K": [-627, -430, -253, -250], "900 K": [-786, -589, -405, -251]}}, "conductivity_over_relaxation_time_1e18_per_ohm_m_s": {"300 K": [0.028, 0.28, 2.8, 22], "600 K": [0.026, 0.26, 2.6, 21], "900 K": [0.024, 0.24, 2.3, 20]}, "conductivity_over_relaxation_time_by_axis_1e18_per_ohm_m_s": {"best conducting": {"300 K": [0.067, 0.67, 6.7, 59], "600 K": [0.064, 0.64, 6.3, 53], "900 K": [0.058, 0.58, 5.8, 48]}, "second": {"300 K": [0.014, 0.14, 1.3, 6.1], "600 K": [0.012, 0.12, 1.1, 7.1], "900 K": [0.0099, 0.099, 0.96, 7.6]}, "third": {"300 K": [0.0042, 0.041, 0.31, null], "600 K": [0.0026, 0.025, 0.23, 2.8], "900 K": [0.0029, 0.029, 0.29, 4.4]}}, "fermi_level_above_the_conduction_band_bottom_eV": {"300 K": [-0.1, -0.04, 0.03, 0.22], "600 K": [-0.26, -0.14, -0.01, 0.21], "900 K": [-0.44, -0.26, -0.07, 0.18]}, "conductivity_mass_in_electron_masses": {"300 K": [0.99, 0.99, 1.0, 1.3], "600 K": [1.1, 1.1, 1.1, 1.3], "900 K": [1.2, 1.2, 1.2, 1.4]}, "seebeck_mass_in_electron_masses": {"300 K": [1.7, 1.7, 1.7, 1.0], "600 K": [1.5, 1.5, 1.5, 1.3], "900 K": [1.5, 1.5, 1.5, 1.5]}, "highest_power_factor_over_relaxation_time_1e10_W_per_m_K2_s": {"300 K": 9.0, "600 K": 18, "900 K": 29}, "doping_at_that_power_factor_per_cm3": {"300 K": 2e+20, "600 K": 3e+20, "900 K": 5e+20}, "seebeck_coefficient_at_that_power_factor_microvolt_per_K": {"300 K": -146, "600 K": -167, "900 K": -159}, "gap_of_these_bands_eV": 3.23}, "ground_state": {"method": "r²SCAN", "program": "dft", "energy_above_hull_meV_per_atom": 7, "magnetic_order": "none"}, "notes_on_the_results": {"notes": ["The bands are r²SCAN's, corrected by a fit to HSE06's own levels at 37 k-points. Near the edges the fit misses a point that is left out of it by about 7 meV, on average.", "The bands have a gap of 3.23 eV, against a gap of 2.59 eV in r²SCAN with spin–orbit coupling.", "Within 0.3 eV of their bottom, the conduction bands have minima at the zone-boundary point k = (1, 0, 0) (one valley), at the zone-boundary point k = (1, 0, −0.5) (one valley, 0.28 eV higher) and at a point near k = (0.99, 0.3, 0) (2 valleys, 0.28 eV higher). Here k is in the reciprocal axes of the conventional cell. Valleys with a barrier of under 15 meV between them count as one. Where two bands cross, the interpolation can make the crossing look like a valley.", "The sums count the calculated bands' states within 1.2 eV of the band edges, with BoltzTraP2's limit on the Fermi function's argument (fd._FD_XMAX) set to 60. For the second set, our script finds the mean squared velocity at each energy in bins of 0.005 meV, on up to eight randomly shifted k-meshes.", "BoltzTraP2 interpolated the bands from 741 k-points that symmetry leaves distinct, and misses further points near the edges by about 1 meV. The crystal's lattice planes lie up to 9.4 Å apart, so each k-point near a band edge was put on a line of 12 across the zone, at right angles to those planes. As a check, the sums were repeated with lines of half as many, and with a Fourier series that is smoother from one line to the next, each time with other random shifts. That changes the given tables of Seebeck coefficients and conductivities by 1% or less, with a coefficient's size taken as at least 86 μV/K and at most 500. The values along an axis are null wherever it conducts under 2% as well as the best, since the fit's errors of a few meV can exceed the bands' own dispersion along it.", "The values without an axis are for grains of all orientations side by side. In so low a symmetry the axes are the conductivity's principal ones, which are found anew at each doping and temperature. It can conduct under 5% as well along the third as it does at best, so the coefficient there is of little use."]}, "run_times": {"this_property": ["r²SCAN+SOC single point with band energies, 7 runs (14 atoms, 36 k-points): from 6 s (bands at 6 k-points) to 48 s (bands at 43 k-points) on 16 vCPUs, summing to 2.8 min.", "Gaussian-process model of a hybrid's correction to the bands, 3 runs: 2 s each on 4 vCPUs (AMD EPYC), summing to 6 s.", "HSE06+SOC single point with band energies, 2 runs (14 atoms, 15 k-points, light settings): 78 s (bands at 13 k-points) and 2.9 min (bands at 18 k-points) on 16 vCPUs (Intel Xeon).", "r²SCAN+SOC single point with band energies, 4 runs (14 atoms, 36 k-points): from 76 s to 88 s (both of those: bands at 98 k-points) on 16 vCPUs (Intel Xeon), summing to 5.4 min.", "BoltzTraP2, band interpolation and Boltzmann transport, 3 runs (14 atoms, 10 bands): from 12 s to 12 s (both of those: 741 irreducible k-points) on 4 vCPUs (AMD EPYC), summing to 36 s.", "BoltzTraP2, band interpolation and search for valleys (14 atoms, 10 bands, 357 irreducible k-points): 3 s on 4 vCPUs (AMD EPYC).", "Together these used 3.3 vCPU-hours."]}}